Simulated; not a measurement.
{"material": "amorphous Ca₆₈Zr₂₀B₇P₅", "nominal_atomic_percent": {"B": 7.0, "Ca": 68.0, "P": 5.0, "Zr": 20.0}, "how_its_cells_were_made": "The learned potential PET-MAD-S 1.6 cooled 6 melts of about 100 atoms (starting temperature 3700 to 4300 K) at 100 to 120 K/ps, with its pressure corrected to DFT's, to 45% of their starting temperature, and then to 300 K in a few ps. VASP, in r²SCAN at one k-point, without spin, then relaxed each glass's atoms and volume at 0 K. So fast a quench leaves more disorder than a real glass has, and the composition may really crystallise or unmix.", "caution": "Some of these results are doubtful; see the notes after them.", "cell": "Number 1 of 6. One cell's values scatter about the glass's.", "atoms_in_the_cell": {"B": 7, "Ca": 68, "P": 5, "Zr": 20}, "structure": {"method": "A learned potential's quench, relaxed in r²SCAN by VASP.", "cubic_cell_side_angstrom": 15.143, "positions_angstrom": {"B": [[6.9, 6.95, 13.52], [3.3, 7.62, 6.97], [7.41, 7.23, 0.1], [8.04, 7.38, 12.3], [1.85, 8.16, 7.51], [8.92, 8.03, 0.38], [6.38, 6.78, 1.39]], "Ca": [[11.25, 14.71, 0.49], [14.99, 0.16, 6.14], [2.66, 12.71, 8.74], [2.48, 9.9, 13.73], [3.42, 2.33, 14.86], [12.65, 10.65, 2.89], [5.51, 11.33, 11.55], [12.22, 13.51, 11.68], [9.66, 13.07, 8.42], [0.27, 0.23, 10.4], [11.89, 9.86, 6.62], [12.54, 5.73, 12.9], [10.82, 4.29, 6.1], [8.96, 2.78, 14.32], [5.44, 11.43, 4.07], [13.88, 11.58, 14.6], [4.35, 6.43, 12.4], [11.08, 9.12, 13.74], [12.63, 7.03, 4.48], [0.11, 11.5, 5.29], [3.03, 5.2, 5.56], [9.47, 11.35, 1.03], [6.1, 13.82, 7.16], [2.46, 9.87, 2.35], [14.58, 3.75, 6.23], [2.86, 13.77, 13.22], [2.78, 2.0, 7.89], [5.74, 11.51, 0.23], [0.98, 8.05, 5.03], [9.05, 9.9, 10.12], [0.25, 7.44, 11.67], [14.88, 0.15, 14.28], [13.35, 1.87, 2.95], [2.3, 5.84, 8.83], [14.12, 7.99, 0.63], [2.42, 3.21, 11.57], [0.41, 11.51, 11.27], [4.9, 0.14, 10.58], [8.73, 1.61, 10.8], [0.37, 5.21, 2.89], [8.97, 10.73, 4.81], [5.1, 7.91, 4.48], [0.03, 13.63, 2.42], [11.7, 13.82, 4.78], [6.15, 10.31, 7.8], [13.52, 12.75, 8.3], [3.29, 8.94, 9.72], [1.89, 1.9, 3.26], [2.94, 13.68, 5.29], [2.36, 6.31, 0.16], [7.78, 14.1, 3.12], [9.64, 2.31, 2.79], [11.82, 5.05, 1.45], [3.76, 14.19, 1.77], [14.24, 6.99, 7.9], [5.15, 1.54, 4.9], [4.64, 5.07, 2.43], [6.55, 2.42, 8.23], [14.34, 3.97, 9.98], [8.99, 0.94, 6.18], [12.63, 9.39, 10.3], [7.23, 4.74, 5.19], [15.0, 3.72, 14.63], [12.15, 2.14, 12.41], [6.48, 0.01, 14.04], [8.83, 12.76, 12.59], [6.42, 2.08, 1.67], [11.97, 1.22, 8.44]], "P": [[10.16, 4.34, 12.18], [8.57, 0.44, 0.87], [12.57, 6.5, 10.17], [2.62, 6.94, 3.0], [9.48, 2.81, 8.25]], "Zr": [[9.34, 7.38, 4.55], [11.08, 4.36, 9.68], [9.94, 6.83, 11.04], [5.68, 2.95, 12.27], [6.36, 5.04, 14.79], [5.33, 4.8, 9.83], [7.42, 8.81, 2.02], [8.51, 5.9, 1.91], [7.75, 9.2, 13.75], [6.81, 7.53, 10.22], [10.79, 7.06, 8.13], [0.49, 9.88, 8.11], [8.34, 5.29, 8.6], [5.19, 8.16, 0.02], [5.44, 6.6, 7.54], [3.05, 9.99, 6.6], [10.53, 8.22, 1.99], [9.3, 6.19, 14.09], [7.51, 4.99, 11.83], [8.03, 7.84, 7.02]]}}, "density": {"method": "The volume that VASP's r²SCAN gave after the learned potential's quench.", "known_error": "Against 31 measured amorphous metals it was 3% high on average, and its root-mean-square error in a change was 9%.", "g_per_cm3": 2.29}, "resistivity": {"method": "Calculated by the Kubo–Greenwood formula, in r²SCAN without spin, by our plane-wave PAW DFT code, at 500 eV on a shifted 3×3×3 mesh. The formula's delta function is broadened to a half-width of 0.1 eV at 1/e of its height. The conductivity is averaged over the axes. The structure is VASP's relaxed one, with no thermal motion, so the temperature enters only by the Fermi function. Spin–orbit coupling, localisation beyond the cell, and a real sample's impurities, voids and surfaces are left out.", "known_error": "It narrowly missed our bar on 93 measured amorphous metals with under 40% of Mn, Fe and Co. It was about 10% low on average, and the root-mean-square error of the logarithm was 26% (32% among films), against 53% for one constant. By a split made afterwards, the 71 that are based on transition metals give 21% against 28%, with 83% of clearly different pairs in the right order, where our bar is 85%. All ten that measure over 300 µΩ cm came out at 0.4 to 0.7 of that. Only one of the 93 held nitrogen, and none was a boride or phosphide of an early transition metal.", "cautions": ["Some of these results are doubtful; see the notes after them."], "at_300_k_microohm_cm": 164.0, "at_other_broadenings_microohm_cm": {"0.05 eV": 174.0, "0.2 eV": 166.0, "0.4 eV": 186.0}, "notes_on_the_results": {"cautions": ["In this cell, the program found no broadening at which the conductivity is level at 300 K.", "Among the checked alloys that were calculated at 100 to 200 µΩ cm, one constant did as well as this method (22%), so a small difference from another such alloy may not be real."]}}, "density_of_states": {"method": "Our sums over the same levels, in r²SCAN without spin, by our plane-wave PAW DFT code, each broadened by exp(−x²/s²) with s = 0.15 eV, and counting both spins.", "known_error": "It wasn't checked against measurements. A measured Sommerfeld coefficient is larger than the bare one, by the electrons' coupling to vibrations and spins.", "at_the_fermi_level_per_ev_and_atom": 0.99}, "notes_on_the_results": {"caution": ["Some or all of this alloy's cells have partly unmixed, into domains about as wide as a cell. So the values can depend on the cell's size, and needn't be a uniform glass's."]}, "run_times": ["r²SCAN ground state and Kubo–Greenwood sums in our DFT code (100 atoms): 638 s on 16 vCPUs (AMD EPYC)."]}